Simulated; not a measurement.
{"formula": "BiInO4", "space_group": "Cmmm", "property": "Bader charges", "method": {"name": "r²SCAN, with Bader's analysis of the density", "program": "our DFT code", "known_error": "In our tests on over 100 crystals, our DFT code's and VASP's mean charges of an element differed by 0.01 e in the median, and by about 0.3 e at most, in perchlorates, where our DFT code's match a calculation with all the electrons."}, "notes": ["A Bader charge is not an oxidation state: in a salt it's usually smaller, and in an alloy it also counts how the atoms share the space.", "Our own script averages the atoms' charges, and gives any maximum of the density on a bond between two like atoms of a non-metal or metalloid to those atoms.", "Electrons between the atoms, as in an electride, count as an atom's unless the density has a maximum there.", "The values leave out spin–orbit coupling."], "caution": "The crystal's structure or ground state is in some doubt; see the notes after the results.", "structure": {"cell": {"a": 6.795, "b": 7.052, "c": 3.347}, "sites": [["Bi", "2a", 0, 0, 0], ["In", "2c", 0.5, 0, 0.5], ["O", "4g", 0.303, 0, 0], ["O", "4j", 0, 0.1907, 0.5]], "relaxed_in": "r²SCAN", "starting_structure": "a calculated one from the Open Quantum Materials Database"}, "values": {"mean_charges_e": {"Bi": 2.63, "In": 2.04, "O": -1.17}, "mean_basin_volumes_Å3": {"Bi": 12.9, "In": 11.6, "O": 13.9}}, "ground_state": {"method": "r²SCAN", "program": "our DFT code", "energy_above_hull_meV_per_atom": 27, "magnetic_order": "none"}, "notes_on_the_results": {"notes": ["The remaining notes are on the crystal's structure and ground state.", "The ground state's bands, in r²SCAN, touch or overlap only slightly, and that functional can close a real gap."]}, "run_times": {"this_property": ["Our DFT code, r²SCAN single point with Bader charges (6 atoms, 1,100 k-points): 12 s on 4 vCPUs (AMD EPYC)."]}}